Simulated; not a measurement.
{"material": "amorphous Si₀.₈Al₀.₂O₁.₉ on GaN", "family": "amorphous insulators on GaN and silicon carbide", "design": {"channel": "GaN", "host": "Si", "guest": "Al", "share": 0.2, "nitrogen": 0}, "what": "one periodic stack of amorphous Si₀.₈Al₀.₂O₁.₉ and GaN(0001), with two interfaces", "formula": "Al8Ga120H18N120O85Si32", "method": "Quenched from the melt with the learned potential PET-MAD, and partly relaxed in r²SCAN with the channel's inner planes held. The barriers use this stack's line-up, HSE06 edges for the channel, and dielectric-dependent PBE0 edges for the vibrating glass. The channel is two mirrored halves, whose backs are capped with hydrogen and face each other across a gap.", "check_against_measurements": {"summary": "Barriers for holes were compared with 18 photoemission values from three groups, mostly of simple oxides on GaN. A change of insulator within one group's values was 0.63 eV off, against 1.03 eV for predicting no change, but among the metal oxides alone it was hardly better than predicting no change. Barriers for electrons failed the same check (1.6 eV off, no better than no change), and oxynitrides, the interface's own dipole and the other properties are unchecked.", "properties": {"barrier for holes": {"bar": "missed, with an error in a change of 0.63 eV, where 0.5 was allowed and predicting no change gives 1.03", "least_change_taken_as_resolved": "0.65 eV"}}, "failed": {"barrier for electrons": "an error in a change of 1.63 eV, against a bar of 0.50 and 1.60 for predicting no change"}}, "known_limit": "Against 12 measured cases on GaN and SiC, ten of this method's conduction edges were within about 0.8 eV, as often high as low. MgO's was about 3 eV too low, and that of an oxide of Al and Ti 1.5 eV too high. So a change in the barrier for electrons between insulators was no better than predicting none.", "caveats": ["By our own rule, a cell is partly crystallised if its cations' strongest Bragg peak is over half a perfect crystal's. Glassy ones have 0.15 to 0.4 of it, and some lie between.", "The hybrid's gaps of these glasses can miss those of real films by about 2 eV either way. Silica's is 9.9 eV against a measured 8.9 (Afanas'ev and Stesmans, 2000), and MgO's barriers on GaN are 2.3 eV for holes and 0.1 for electrons, against a measured 1.2 and 2.8 (Supardan and colleagues, 2019)."], "against_photoemission": "This very pair wasn't compared. In the check's SiO₂ on GaN, the barrier for holes is within 0.1 eV of the median of 2 series of measurements (whose values span 1.2 eV). This design may miss by another amount.", "quench_ps": 13.8, "partly_crystallised": false, "strongest_bragg_peak_of_the_cations": 0.222, "barriers_ev": {"electrons": 2.226, "holes": 3.598}, "r2scan_gap_at_one_k_point_ev": 1.961, "largest_force_left_ev_angstrom": 0.043, "structure_from_learned_potential": {"lattice_angstrom": [[9.567, 5.524, 0.0], [-9.567, 5.524, 0.0], [0.0, 0.0, 46.807]], "sites_fractional": [["Ga", 0.0039, 0.5095, 0.5984], ["Ga", 0.1651, 0.8465, 0.6022], ["Ga", 0.9945, 0.005, 0.5981], ["Ga", 0.1647, 0.3374, 0.5974], ["Ga", 0.3297, 0.6708, 0.5991], ["Ga", 0.3223, 0.1651, 0.6034], ["Ga", 0.4924, 0.4934, 0.6001], ["Ga", 0.6646, 0.8339, 0.5934], ["Ga", 0.4975, 0.0158, 0.6027], ["Ga", 0.6648, 0.3422, 0.6007], ["Ga", 0.836, 0.6738, 0.5973], ["Ga", 0.8328, 0.1723, 0.6048], ["N", 0.1687, 0.6756, 0.5846], ["N", 0.3337, 0.0041, 0.5859], ["N", 0.1615, 0.1708, 0.5852], ["N", 0.3336, 0.5042, 0.5855], ["N", 0.4993, 0.8427, 0.5886], ["N", 0.4978, 0.332, 0.5852], ["N", 0.6674, 0.6694, 0.5841], ["N", 0.8264, 0.0067, 0.5859], ["N", 0.6695, 0.1749, 0.5887], ["N", 0.8349, 0.5058, 0.5858], ["N", 0.9978, 0.8397, 0.5851], ["N", 0.9949, 0.3324, 0.5861], ["Ga", 0.1665, 0.6682, 0.5441], ["Ga", 0.3329, 0.0005, 0.5449], ["Ga", 0.1677, 0.1675, 0.5441], ["Ga", 0.3339, 0.5004, 0.544], ["Ga", 0.4979, 0.8351, 0.5444], ["Ga", 0.4992, 0.3321, 0.5446], ["Ga", 0.6667, 0.6656, 0.5429], ["Ga", 0.8342, 0.003, 0.5439], ["Ga", 0.6676, 0.1679, 0.5458], ["Ga", 0.8333, 0.4999, 0.5441], ["Ga", 0.0009, 0.8341, 0.544], ["Ga", 0.9985, 0.3321, 0.5445], ["N", 0.0, 0.5, 0.5303], ["N", 0.1667, 0.8333, 0.5303], ["N", 0.0, 0.0, 0.5303], ["N", 0.1667, 0.3333, 0.5303], ["N", 0.3333, 0.6667, 0.5303], ["N", 0.3333, 0.1667, 0.5303], ["N", 0.5, 0.5, 0.5303], ["N", 0.6667, 0.8333, 0.5303], ["N", 0.5, 0.0, 0.5303], ["N", 0.6667, 0.3333, 0.5303], ["N", 0.8333, 0.6667, 0.5303], ["N", 0.8333, 0.1667, 0.5303], ["Ga", 0.0, 0.5, 0.4885], ["Ga", 0.1667, 0.8333, 0.4885], ["Ga", 0.0, 0.0, 0.4885], ["Ga", 0.1667, 0.3333, 0.4885], ["Ga", 0.3333, 0.6667, 0.4885], ["Ga", 0.3333, 0.1667, 0.4885], ["Ga", 0.5, 0.5, 0.4885], ["Ga", 0.6667, 0.8333, 0.4885], ["Ga", 0.5, 0.0, 0.4885], ["Ga", 0.6667, 0.3333, 0.4885], ["Ga", 0.8333, 0.6667, 0.4885], ["Ga", 0.8333, 0.1667, 0.4885], ["N", 0.1667, 0.6667, 0.4748], ["N", 0.3333, 1.0, 0.4748], ["N", 0.1667, 0.1667, 0.4748], ["N", 0.3333, 0.5, 0.4748], ["N", 0.5, 0.8333, 0.4748], ["N", 0.5, 0.3333, 0.4748], ["N", 0.6667, 0.6667, 0.4748], ["N", 0.8333, 1.0, 0.4748], ["N", 0.6667, 0.1667, 0.4748], ["N", 0.8333, 0.5, 0.4748], ["N", 0.0, 0.8333, 0.4748], ["N", 1.0, 0.3333, 0.4748], ["Ga", 0.1667, 0.6667, 0.433], ["Ga", 0.3333, 1.0, 0.433], ["Ga", 0.1667, 0.1667, 0.433], ["Ga", 0.3333, 0.5, 0.433], ["Ga", 0.5, 0.8333, 0.433], ["Ga", 0.5, 0.3333, 0.433], ["Ga", 0.6667, 0.6667, 0.433], ["Ga", 0.8333, 1.0, 0.433], ["Ga", 0.6667, 0.1667, 0.433], ["Ga", 0.8333, 0.5, 0.433], ["Ga", 0.0, 0.8333, 0.433], ["Ga", 1.0, 0.3333, 0.433], ["N", 0.0, 0.5, 0.4193], ["N", 0.1667, 0.8333, 0.4193], ["N", 0.0, 0.0, 0.4193], ["N", 0.1667, 0.3333, 0.4193], ["N", 0.3333, 0.6667, 0.4193], ["N", 0.3333, 0.1667, 0.4193], ["N", 0.5, 0.5, 0.4193], ["N", 0.6667, 0.8333, 0.4193], ["N", 0.5, 0.0, 0.4193], ["N", 0.6667, 0.3333, 0.4193], ["N", 0.8333, 0.6667, 0.4193], ["N", 0.8333, 0.1667, 0.4193], ["Ga", 0.0, 0.5, 0.3775], ["Ga", 0.1667, 0.8333, 0.3775], ["Ga", 0.0, 0.0, 0.3775], ["Ga", 0.1667, 0.3333, 0.3775], ["Ga", 0.3333, 0.6667, 0.3775], ["Ga", 0.3333, 0.1667, 0.3775], ["Ga", 0.5, 0.5, 0.3775], ["Ga", 0.6667, 0.8333, 0.3775], ["Ga", 0.5, 0.0, 0.3775], ["Ga", 0.6667, 0.3333, 0.3775], ["Ga", 0.8333, 0.6667, 0.3775], ["Ga", 0.8333, 0.1667, 0.3775], ["N", 0.1667, 0.6667, 0.3638], ["N", 0.3333, 1.0, 0.3638], ["N", 0.1667, 0.1667, 0.3638], ["N", 0.3333, 0.5, 0.3638], ["N", 0.5, 0.8333, 0.3638], ["N", 0.5, 0.3333, 0.3638], ["N", 0.6667, 0.6667, 0.3638], ["N", 0.8333, 1.0, 0.3638], ["N", 0.6667, 0.1667, 0.3638], ["N", 0.8333, 0.5, 0.3638], ["N", 0.0, 0.8333, 0.3638], ["N", 1.0, 0.3333, 0.3638], ["H", 0.3333, 1.0, 0.342], ["H", 0.1667, 0.1667, 0.342], ["H", 0.3333, 0.5, 0.342], ["H", 0.5, 0.8333, 0.342], ["H", 0.6667, 0.6667, 0.342], ["H", 0.6667, 0.1667, 0.342], ["H", 0.8333, 0.5, 0.342], ["H", 0.0, 0.8333, 0.342], ["H", 1.0, 0.3333, 0.342], ["Ga", 0.0003, 0.5061, 0.0009], ["Ga", 0.167, 0.8372, 0.0012], ["Ga", 0.9953, 0.9987, 0.0043], ["Ga", 0.1662, 0.3355, 0.0066], ["Ga", 0.3386, 0.6726, 0.9983], ["Ga", 0.3323, 0.1651, 0.002], ["Ga", 0.4933, 0.4929, 0.999], ["Ga", 0.6658, 0.8317, 0.0015], ["Ga", 0.5035, 0.9968, 0.9978], ["Ga", 0.6574, 0.331, 0.9974], ["Ga", 0.8293, 0.663, 0.9985], ["Ga", 0.8328, 0.1638, 0.9993], ["N", 0.1721, 0.6724, 0.0139], ["N", 0.3372, 0.9981, 0.0138], ["N", 0.1634, 0.1678, 0.0153], ["N", 0.3319, 0.5034, 0.0137], ["N", 0.5022, 0.8337, 0.0148], ["N", 0.4952, 0.3297, 0.0151], ["N", 0.6623, 0.66, 0.0127], ["N", 0.8318, 0.0004, 0.0162], ["N", 0.6673, 0.1681, 0.0117], ["N", 0.8271, 0.4954, 0.0132], ["N", 0.9974, 0.8311, 0.0145], ["N", 0.9981, 0.336, 0.0131], ["Ga", 0.1686, 0.6678, 0.0553], ["Ga", 0.3348, 0.9992, 0.0553], ["Ga", 0.1669, 0.1662, 0.057], ["Ga", 0.3355, 0.5028, 0.0557], ["Ga", 0.5002, 0.8339, 0.0555], ["Ga", 0.5004, 0.3332, 0.0557], ["Ga", 0.6665, 0.6656, 0.0547], ["Ga", 0.8323, 0.0, 0.0566], ["Ga", 0.666, 0.1671, 0.0541], ["Ga", 0.8312, 0.4988, 0.0547], ["Ga", 0.9992, 0.8315, 0.0559], ["Ga", 0.9979, 0.3335, 0.0558], ["N", 0.0, 0.5, 0.0692], ["N", 0.1667, 0.8333, 0.0692], ["N", 0.0, 0.0, 0.0692], ["N", 0.1667, 0.3333, 0.0692], ["N", 0.3333, 0.6667, 0.0692], ["N", 0.3333, 0.1667, 0.0692], ["N", 0.5, 0.5, 0.0692], ["N", 0.6667, 0.8333, 0.0692], ["N", 0.5, 0.0, 0.0692], ["N", 0.6667, 0.3333, 0.0692], ["N", 0.8333, 0.6667, 0.0692], ["N", 0.8333, 0.1667, 0.0692], ["Ga", 0.0, 0.5, 0.111], ["Ga", 0.1667, 0.8333, 0.111], ["Ga", 0.0, 0.0, 0.111], ["Ga", 0.1667, 0.3333, 0.111], ["Ga", 0.3333, 0.6667, 0.111], ["Ga", 0.3333, 0.1667, 0.111], ["Ga", 0.5, 0.5, 0.111], ["Ga", 0.6667, 0.8333, 0.111], ["Ga", 0.5, 0.0, 0.111], ["Ga", 0.6667, 0.3333, 0.111], ["Ga", 0.8333, 0.6667, 0.111], ["Ga", 0.8333, 0.1667, 0.111], ["N", 0.1667, 0.6667, 0.1246], ["N", 0.3333, 1.0, 0.1246], ["N", 0.1667, 0.1667, 0.1246], ["N", 0.3333, 0.5, 0.1246], ["N", 0.5, 0.8333, 0.1246], ["N", 0.5, 0.3333, 0.1246], ["N", 0.6667, 0.6667, 0.1246], ["N", 0.8333, 1.0, 0.1246], ["N", 0.6667, 0.1667, 0.1246], ["N", 0.8333, 0.5, 0.1246], ["N", 0.0, 0.8333, 0.1246], ["N", 1.0, 0.3333, 0.1246], ["Ga", 0.1667, 0.6667, 0.1665], ["Ga", 0.3333, 1.0, 0.1665], ["Ga", 0.1667, 0.1667, 0.1665], ["Ga", 0.3333, 0.5, 0.1665], ["Ga", 0.5, 0.8333, 0.1665], ["Ga", 0.5, 0.3333, 0.1665], ["Ga", 0.6667, 0.6667, 0.1665], ["Ga", 0.8333, 1.0, 0.1665], ["Ga", 0.6667, 0.1667, 0.1665], ["Ga", 0.8333, 0.5, 0.1665], ["Ga", 0.0, 0.8333, 0.1665], ["Ga", 1.0, 0.3333, 0.1665], ["N", 0.0, 0.5, 0.1801], ["N", 0.1667, 0.8333, 0.1801], ["N", 0.0, 0.0, 0.1801], ["N", 0.1667, 0.3333, 0.1801], ["N", 0.3333, 0.6667, 0.1801], ["N", 0.3333, 0.1667, 0.1801], ["N", 0.5, 0.5, 0.1801], ["N", 0.6667, 0.8333, 0.1801], ["N", 0.5, 0.0, 0.1801], ["N", 0.6667, 0.3333, 0.1801], ["N", 0.8333, 0.6667, 0.1801], ["N", 0.8333, 0.1667, 0.1801], ["Ga", 0.0, 0.5, 0.2219], ["Ga", 0.1667, 0.8333, 0.2219], ["Ga", 0.0, 0.0, 0.2219], ["Ga", 0.1667, 0.3333, 0.2219], ["Ga", 0.3333, 0.6667, 0.2219], ["Ga", 0.3333, 0.1667, 0.2219], ["Ga", 0.5, 0.5, 0.2219], ["Ga", 0.6667, 0.8333, 0.2219], ["Ga", 0.5, 0.0, 0.2219], ["Ga", 0.6667, 0.3333, 0.2219], ["Ga", 0.8333, 0.6667, 0.2219], ["Ga", 0.8333, 0.1667, 0.2219], ["N", 0.1667, 0.6667, 0.2356], ["N", 0.3333, 1.0, 0.2356], ["N", 0.1667, 0.1667, 0.2356], ["N", 0.3333, 0.5, 0.2356], ["N", 0.5, 0.8333, 0.2356], ["N", 0.5, 0.3333, 0.2356], ["N", 0.6667, 0.6667, 0.2356], ["N", 0.8333, 1.0, 0.2356], ["N", 0.6667, 0.1667, 0.2356], ["N", 0.8333, 0.5, 0.2356], ["N", 0.0, 0.8333, 0.2356], ["N", 1.0, 0.3333, 0.2356], ["H", 0.3333, 1.0, 0.2574], ["H", 0.1667, 0.1667, 0.2574], ["H", 0.3333, 0.5, 0.2574], ["H", 0.5, 0.8333, 0.2574], ["H", 0.6667, 0.6667, 0.2574], ["H", 0.6667, 0.1667, 0.2574], ["H", 0.8333, 0.5, 0.2574], ["H", 0.0, 0.8333, 0.2574], ["H", 1.0, 0.3333, 0.2574], ["O", 0.017, 0.4773, 0.6361], ["O", 0.1744, 0.8581, 0.8816], ["O", 0.8325, 0.1102, 0.7057], ["O", 0.87, 0.1413, 0.9623], ["O", 0.8647, 0.5328, 0.7682], ["Si", 0.6684, 0.5322, 0.649], ["O", 0.3431, 0.4243, 0.6813], ["O", 0.3405, 0.1719, 0.7888], ["O", 0.029, 0.8747, 0.6741], ["O", 0.1058, 0.9309, 0.8337], ["O", 0.9296, 0.127, 0.7583], ["Al", 0.3054, 0.4118, 0.8608], ["O", 0.4767, 0.0723, 0.6397], ["O", 0.2263, 0.6506, 0.8804], ["Si", 0.8424, 0.9931, 0.9503], ["O", 0.3574, 0.7825, 0.7302], ["Si", 0.7969, 0.1834, 0.6775], ["Si", 0.0943, 0.1871, 0.7565], ["Si", 0.9971, 0.6671, 0.9485], ["O", 0.4647, 0.529, 0.8749], ["Si", 0.2651, 0.3084, 0.6572], ["O", 0.3857, 0.6926, 0.9608], ["O", 0.7843, 0.3566, 0.8357], ["O", 0.1127, 0.0535, 0.7555], ["O", 0.3169, 0.8239, 0.9231], ["O", 0.1448, 0.8159, 0.7292], ["O", 0.9571, 0.003, 0.6363], ["O", 0.6732, 0.4842, 0.8655], ["Si", 0.3197, 0.2976, 0.8003], ["Si", 0.5936, 0.9508, 0.7846], ["O", 0.6647, 0.4781, 0.8093], ["O", 0.7079, 0.7196, 0.8936], ["Si", 0.2252, 0.9734, 0.8571], ["Si", 0.7278, 0.0259, 0.8429], ["O", 0.1382, 0.0471, 0.9173], ["O", 0.1521, 0.5251, 0.6837], ["Si", 0.449, 0.8299, 0.9403], ["O", 0.2423, 0.5128, 0.8347], ["O", 0.4767, 0.4041, 0.7276], ["Al", 0.1688, 0.9387, 0.7579], ["O", 0.0319, 0.559, 0.964], ["O", 0.6424, 0.5253, 0.6832], ["O", 0.993, 0.3821, 0.8054], ["Si", 0.1343, 0.9971, 0.9493], ["Si", 0.0008, 0.5013, 0.6948], ["O", 0.3952, 0.2527, 0.9206], ["O", 0.2123, 0.5887, 0.7719], ["O", 0.5247, 0.2402, 0.8345], ["O", 0.8847, 0.7207, 0.8072], ["O", 0.357, 0.0149, 0.7478], ["Si", 0.5785, 0.3881, 0.7027], ["Si", 0.6633, 0.396, 0.8378], ["Al", 0.4668, 0.1471, 0.7727], ["Si", 0.6957, 0.8568, 0.8987], ["O", 0.1041, 0.6612, 0.8314], ["Si", 0.1461, 0.572, 0.8518], ["O", 0.831, 0.6674, 0.6411], ["O", 0.6911, 0.9586, 0.8105], ["O", 0.8833, 0.3459, 0.6865], ["Al", 0.3252, 0.4245, 0.7168], ["O", 0.8317, 0.9741, 0.9164], ["O", 0.8268, 0.2809, 0.7473], ["Al", 0.0543, 0.7745, 0.8166], ["O", 0.6037, 0.319, 0.9601], ["O", 0.9887, 0.9882, 0.9628], ["Al", 0.5225, 0.5242, 0.757], ["O", 0.6129, 0.49, 0.9187], ["O", 0.6169, 0.2984, 0.767], ["O", 0.6628, 0.0156, 0.7541], ["Al", 0.0636, 0.6482, 0.755], ["Si", 0.514, 0.3712, 0.9413], ["Si", 0.5019, 0.0859, 0.8323], ["O", 0.8556, 0.6574, 0.9598], ["O", 0.2654, 0.1057, 0.9667], ["Si", 0.0869, 0.0132, 0.6537], ["O", 0.0369, 0.6663, 0.9156], ["Si", 0.1652, 0.5132, 0.6491], ["O", 0.8156, 0.155, 0.6449], ["O", 0.3063, 0.6429, 0.6377], ["O", 0.4409, 0.4315, 0.963], ["Si", 0.7616, 0.3799, 0.7498], ["O", 0.0963, 0.7437, 0.6352], ["O", 0.67, 0.3949, 0.6384], ["O", 0.3592, 0.302, 0.6323], ["O", 0.8735, 0.1704, 0.8416], ["O", 0.4732, 0.7894, 0.7794], ["O", 0.1641, 0.2796, 0.7875], ["O", 0.1186, 0.8408, 0.959], ["O", 0.694, 0.6329, 0.7644], ["Si", 0.3124, 0.8955, 0.721], ["O", 0.1648, 0.1578, 0.6725], ["Si", 0.9862, 0.7263, 0.6586], ["O", 0.3645, 0.9677, 0.6911], ["Si", 0.1917, 0.749, 0.9008], ["O", 0.7171, 0.9194, 0.8664], ["O", 0.9607, 0.6144, 0.683], ["Si", 0.6091, 0.5534, 0.888], ["O", 0.7148, 0.8569, 0.9644], ["O", 0.2932, 0.122, 0.8722], ["O", 0.1193, 0.7926, 0.7805], ["O", 0.349, 0.9656, 0.8392], ["O", 0.1973, 0.0169, 0.6303], ["Al", 0.1666, 0.4478, 0.7985], ["Si", 0.2601, 0.1876, 0.9002], ["O", 0.4852, 0.239, 0.6871], ["Si", 0.9141, 0.3308, 0.8356], ["O", 0.4193, 0.4481, 0.7862], ["Si", 0.7756, 0.5976, 0.7884], ["O", 0.1744, 0.3048, 0.733], ["O", 0.5638, 0.5743, 0.6348], ["O", 0.5557, 0.8337, 0.9151], ["O", 0.0131, 0.4247, 0.8617], ["O", 0.0212, 0.5268, 0.7287], ["O", 0.1672, 0.3635, 0.6402], ["O", 0.3074, 0.3091, 0.8333], ["O", 0.5218, 0.0498, 0.7967], ["O", 0.2147, 0.2962, 0.8889], ["Si", 0.4902, 0.1028, 0.673], ["O", 0.61, 0.0663, 0.851], ["Si", 0.812, 0.1324, 0.739], ["Si", 0.3631, 0.6868, 0.7555], ["O", 0.6335, 0.1216, 0.6857], ["O", 0.5138, 0.97, 0.9599], ["O", 0.7158, 0.4108, 0.7196], ["O", 0.4131, 0.5855, 0.7399]]}, "structure_after_r2scan": {"lattice_angstrom": [[9.567, 5.524, 0.0], [-9.567, 5.524, 0.0], [0.0, 0.0, 46.807]], "sites_fractional": [["Ga", 0.0045, 0.5082, 0.5986], ["Ga", 0.1642, 0.8443, 0.6022], ["Ga", 0.9936, 0.0017, 0.5978], ["Ga", 0.1647, 0.3351, 0.5972], ["Ga", 0.3296, 0.6685, 0.5991], ["Ga", 0.3222, 0.1616, 0.6031], ["Ga", 0.4945, 0.4937, 0.5993], ["Ga", 0.6654, 0.8335, 0.5936], ["Ga", 0.4978, 0.013, 0.602], ["Ga", 0.6645, 0.3397, 0.6001], ["Ga", 0.836, 0.6717, 0.5975], ["Ga", 0.8323, 0.1697, 0.6038], ["N", 0.1692, 0.6741, 0.5847], ["N", 0.3338, 0.0025, 0.5858], ["N", 0.1617, 0.1682, 0.5854], ["N", 0.3336, 0.5022, 0.5855], ["N", 0.4993, 0.8405, 0.5885], ["N", 0.4974, 0.3308, 0.5851], ["N", 0.6678, 0.6687, 0.5844], ["N", 0.8272, 0.0053, 0.5856], ["N", 0.6692, 0.1728, 0.5882], ["N", 0.8354, 0.5044, 0.5859], ["N", 0.9974, 0.8372, 0.585], ["N", 0.9954, 0.3311, 0.586], ["Ga", 0.1667, 0.6681, 0.5441], ["Ga", 0.3328, 0.0003, 0.5448], ["Ga", 0.1677, 0.1672, 0.5441], ["Ga", 0.3337, 0.5002, 0.5439], ["Ga", 0.4979, 0.8348, 0.5443], ["Ga", 0.4992, 0.332, 0.5444], ["Ga", 0.667, 0.6656, 0.543], ["Ga", 0.8342, 0.0028, 0.5437], ["Ga", 0.6675, 0.1677, 0.5455], ["Ga", 0.8335, 0.4999, 0.5441], ["Ga", 0.0008, 0.8336, 0.5438], ["Ga", 0.9986, 0.3322, 0.5444], ["N", 0.0, 0.5, 0.5303], ["N", 0.1667, 0.8333, 0.5303], ["N", 0.0, 0.0, 0.5303], ["N", 0.1667, 0.3333, 0.5303], ["N", 0.3333, 0.6667, 0.5303], ["N", 0.3333, 0.1667, 0.5303], ["N", 0.5, 0.5, 0.5303], ["N", 0.6667, 0.8333, 0.5303], ["N", 0.5, 0.0, 0.5303], ["N", 0.6667, 0.3333, 0.5303], ["N", 0.8333, 0.6667, 0.5303], ["N", 0.8333, 0.1667, 0.5303], ["Ga", 0.0, 0.5, 0.4885], ["Ga", 0.1667, 0.8333, 0.4885], ["Ga", 0.0, 0.0, 0.4885], ["Ga", 0.1667, 0.3333, 0.4885], ["Ga", 0.3333, 0.6667, 0.4885], ["Ga", 0.3333, 0.1667, 0.4885], ["Ga", 0.5, 0.5, 0.4885], ["Ga", 0.6667, 0.8333, 0.4885], ["Ga", 0.5, 0.0, 0.4885], ["Ga", 0.6667, 0.3333, 0.4885], ["Ga", 0.8333, 0.6667, 0.4885], ["Ga", 0.8333, 0.1667, 0.4885], ["N", 0.1667, 0.6667, 0.4748], ["N", 0.3333, 1.0, 0.4748], ["N", 0.1667, 0.1667, 0.4748], ["N", 0.3333, 0.5, 0.4748], ["N", 0.5, 0.8333, 0.4748], ["N", 0.5, 0.3333, 0.4748], ["N", 0.6667, 0.6667, 0.4748], ["N", 0.8333, 1.0, 0.4748], ["N", 0.6667, 0.1667, 0.4748], ["N", 0.8333, 0.5, 0.4748], ["N", 0.0, 0.8333, 0.4748], ["N", 1.0, 0.3333, 0.4748], ["Ga", 0.1667, 0.6667, 0.433], ["Ga", 0.3333, 1.0, 0.433], ["Ga", 0.1667, 0.1667, 0.433], ["Ga", 0.3333, 0.5, 0.433], ["Ga", 0.5, 0.8333, 0.433], ["Ga", 0.5, 0.3333, 0.433], ["Ga", 0.6667, 0.6667, 0.433], ["Ga", 0.8333, 1.0, 0.433], ["Ga", 0.6667, 0.1667, 0.433], ["Ga", 0.8333, 0.5, 0.433], ["Ga", 0.0, 0.8333, 0.433], ["Ga", 1.0, 0.3333, 0.433], ["N", 0.0, 0.5, 0.4193], ["N", 0.1667, 0.8333, 0.4193], ["N", 0.0, 0.0, 0.4193], ["N", 0.1667, 0.3333, 0.4193], ["N", 0.3333, 0.6667, 0.4193], ["N", 0.3333, 0.1667, 0.4193], ["N", 0.5, 0.5, 0.4193], ["N", 0.6667, 0.8333, 0.4193], ["N", 0.5, 0.0, 0.4193], ["N", 0.6667, 0.3333, 0.4193], ["N", 0.8333, 0.6667, 0.4193], ["N", 0.8333, 0.1667, 0.4193], ["Ga", 0.0, 0.5, 0.3775], ["Ga", 0.1667, 0.8333, 0.3775], ["Ga", 0.0, 0.0, 0.3775], ["Ga", 0.1667, 0.3333, 0.3775], ["Ga", 0.3333, 0.6667, 0.3775], ["Ga", 0.3333, 0.1667, 0.3775], ["Ga", 0.5, 0.5, 0.3775], ["Ga", 0.6667, 0.8333, 0.3775], ["Ga", 0.5, 0.0, 0.3775], ["Ga", 0.6667, 0.3333, 0.3775], ["Ga", 0.8333, 0.6667, 0.3775], ["Ga", 0.8333, 0.1667, 0.3775], ["N", 0.1667, 0.6667, 0.3638], ["N", 0.3333, 1.0, 0.3638], ["N", 0.1667, 0.1667, 0.3638], ["N", 0.3333, 0.5, 0.3638], ["N", 0.5, 0.8333, 0.3638], ["N", 0.5, 0.3333, 0.3638], ["N", 0.6667, 0.6667, 0.3638], ["N", 0.8333, 1.0, 0.3638], ["N", 0.6667, 0.1667, 0.3638], ["N", 0.8333, 0.5, 0.3638], ["N", 0.0, 0.8333, 0.3638], ["N", 1.0, 0.3333, 0.3638], ["H", 0.3333, 1.0, 0.342], ["H", 0.1667, 0.1667, 0.342], ["H", 0.3333, 0.5, 0.342], ["H", 0.5, 0.8333, 0.342], ["H", 0.6667, 0.6667, 0.342], ["H", 0.6667, 0.1667, 0.342], ["H", 0.8333, 0.5, 0.342], ["H", 0.0, 0.8333, 0.342], ["H", 1.0, 0.3333, 0.342], ["Ga", 0.0017, 0.5036, 0.0009], ["Ga", 0.1687, 0.834, 0.0014], ["Ga", 0.9973, 0.9964, 0.0042], ["Ga", 0.1671, 0.3329, 0.0063], ["Ga", 0.3414, 0.6696, 0.998], ["Ga", 0.3334, 0.1622, 0.0019], ["Ga", 0.4961, 0.4904, 0.9978], ["Ga", 0.6676, 0.829, 0.0012], ["Ga", 0.505, 0.9933, 0.9968], ["Ga", 0.6592, 0.3275, 0.9973], ["Ga", 0.8312, 0.661, 0.9982], ["Ga", 0.8344, 0.161, 0.9988], ["N", 0.1742, 0.6699, 0.0136], ["N", 0.339, 0.9957, 0.0133], ["N", 0.1649, 0.1654, 0.0152], ["N", 0.3346, 0.5, 0.013], ["N", 0.504, 0.8316, 0.0144], ["N", 0.4967, 0.3277, 0.0146], ["N", 0.664, 0.6577, 0.0124], ["N", 0.8337, 0.9983, 0.0158], ["N", 0.6683, 0.1643, 0.0113], ["N", 0.8286, 0.4934, 0.013], ["N", 0.9993, 0.829, 0.0143], ["N", 0.999, 0.3333, 0.0129], ["Ga", 0.1689, 0.6677, 0.0553], ["Ga", 0.3352, 0.9989, 0.0552], ["Ga", 0.167, 0.166, 0.0569], ["Ga", 0.336, 0.5025, 0.0555], ["Ga", 0.5005, 0.8339, 0.0553], ["Ga", 0.5006, 0.3334, 0.0554], ["Ga", 0.6665, 0.6651, 0.0546], ["Ga", 0.8324, 0.9999, 0.0565], ["Ga", 0.666, 0.1663, 0.0539], ["Ga", 0.8313, 0.4986, 0.0547], ["Ga", 0.9992, 0.8313, 0.0559], ["Ga", 0.9979, 0.333, 0.0557], ["N", 0.0, 0.5, 0.0692], ["N", 0.1667, 0.8333, 0.0692], ["N", 0.0, 0.0, 0.0692], ["N", 0.1667, 0.3333, 0.0692], ["N", 0.3333, 0.6667, 0.0692], ["N", 0.3333, 0.1667, 0.0692], ["N", 0.5, 0.5, 0.0692], ["N", 0.6667, 0.8333, 0.0692], ["N", 0.5, 0.0, 0.0692], ["N", 0.6667, 0.3333, 0.0692], ["N", 0.8333, 0.6667, 0.0692], ["N", 0.8333, 0.1667, 0.0692], ["Ga", 0.0, 0.5, 0.111], ["Ga", 0.1667, 0.8333, 0.111], ["Ga", 0.0, 0.0, 0.111], ["Ga", 0.1667, 0.3333, 0.111], ["Ga", 0.3333, 0.6667, 0.111], ["Ga", 0.3333, 0.1667, 0.111], ["Ga", 0.5, 0.5, 0.111], ["Ga", 0.6667, 0.8333, 0.111], ["Ga", 0.5, 0.0, 0.111], ["Ga", 0.6667, 0.3333, 0.111], ["Ga", 0.8333, 0.6667, 0.111], ["Ga", 0.8333, 0.1667, 0.111], ["N", 0.1667, 0.6667, 0.1246], ["N", 0.3333, 1.0, 0.1246], ["N", 0.1667, 0.1667, 0.1246], ["N", 0.3333, 0.5, 0.1246], ["N", 0.5, 0.8333, 0.1246], ["N", 0.5, 0.3333, 0.1246], ["N", 0.6667, 0.6667, 0.1246], ["N", 0.8333, 1.0, 0.1246], ["N", 0.6667, 0.1667, 0.1246], ["N", 0.8333, 0.5, 0.1246], ["N", 0.0, 0.8333, 0.1246], ["N", 1.0, 0.3333, 0.1246], ["Ga", 0.1667, 0.6667, 0.1665], ["Ga", 0.3333, 1.0, 0.1665], ["Ga", 0.1667, 0.1667, 0.1665], ["Ga", 0.3333, 0.5, 0.1665], ["Ga", 0.5, 0.8333, 0.1665], ["Ga", 0.5, 0.3333, 0.1665], ["Ga", 0.6667, 0.6667, 0.1665], ["Ga", 0.8333, 1.0, 0.1665], ["Ga", 0.6667, 0.1667, 0.1665], ["Ga", 0.8333, 0.5, 0.1665], ["Ga", 0.0, 0.8333, 0.1665], ["Ga", 1.0, 0.3333, 0.1665], ["N", 0.0, 0.5, 0.1801], ["N", 0.1667, 0.8333, 0.1801], ["N", 0.0, 0.0, 0.1801], ["N", 0.1667, 0.3333, 0.1801], ["N", 0.3333, 0.6667, 0.1801], ["N", 0.3333, 0.1667, 0.1801], ["N", 0.5, 0.5, 0.1801], ["N", 0.6667, 0.8333, 0.1801], ["N", 0.5, 0.0, 0.1801], ["N", 0.6667, 0.3333, 0.1801], ["N", 0.8333, 0.6667, 0.1801], ["N", 0.8333, 0.1667, 0.1801], ["Ga", 0.0, 0.5, 0.2219], ["Ga", 0.1667, 0.8333, 0.2219], ["Ga", 0.0, 0.0, 0.2219], ["Ga", 0.1667, 0.3333, 0.2219], ["Ga", 0.3333, 0.6667, 0.2219], ["Ga", 0.3333, 0.1667, 0.2219], ["Ga", 0.5, 0.5, 0.2219], ["Ga", 0.6667, 0.8333, 0.2219], ["Ga", 0.5, 0.0, 0.2219], ["Ga", 0.6667, 0.3333, 0.2219], ["Ga", 0.8333, 0.6667, 0.2219], ["Ga", 0.8333, 0.1667, 0.2219], ["N", 0.1667, 0.6667, 0.2356], ["N", 0.3333, 1.0, 0.2356], ["N", 0.1667, 0.1667, 0.2356], ["N", 0.3333, 0.5, 0.2356], ["N", 0.5, 0.8333, 0.2356], ["N", 0.5, 0.3333, 0.2356], ["N", 0.6667, 0.6667, 0.2356], ["N", 0.8333, 1.0, 0.2356], ["N", 0.6667, 0.1667, 0.2356], ["N", 0.8333, 0.5, 0.2356], ["N", 0.0, 0.8333, 0.2356], ["N", 1.0, 0.3333, 0.2356], ["H", 0.3333, 1.0, 0.2574], ["H", 0.1667, 0.1667, 0.2574], ["H", 0.3333, 0.5, 0.2574], ["H", 0.5, 0.8333, 0.2574], ["H", 0.6667, 0.6667, 0.2574], ["H", 0.6667, 0.1667, 0.2574], ["H", 0.8333, 0.5, 0.2574], ["H", 0.0, 0.8333, 0.2574], ["H", 1.0, 0.3333, 0.2574], ["O", 0.0195, 0.4712, 0.6359], ["O", 0.1807, 0.8396, 0.8799], ["O", 0.8343, 0.0929, 0.7041], ["O", 0.869, 0.1352, 0.9616], ["O", 0.8636, 0.5087, 0.7689], ["Si", 0.6637, 0.5217, 0.6493], ["O", 0.3408, 0.4105, 0.682], ["O", 0.3607, 0.1751, 0.787], ["O", 0.0277, 0.8642, 0.6744], ["O", 0.1079, 0.9124, 0.8327], ["O", 0.9323, 0.101, 0.7566], ["Al", 0.3175, 0.4012, 0.8603], ["O", 0.4787, 0.0644, 0.6395], ["O", 0.2192, 0.624, 0.8812], ["Si", 0.8451, 0.9877, 0.9501], ["O", 0.3683, 0.7707, 0.7275], ["Si", 0.797, 0.1686, 0.6767], ["Si", 0.0973, 0.1627, 0.7575], ["Si", 0.0004, 0.6637, 0.9484], ["O", 0.4792, 0.5158, 0.8737], ["Si", 0.2629, 0.2976, 0.6574], ["O", 0.3927, 0.6842, 0.9606], ["O", 0.7929, 0.3457, 0.8298], ["O", 0.1176, 0.0301, 0.7563], ["O", 0.3208, 0.8078, 0.9221], ["O", 0.1488, 0.7935, 0.7284], ["O", 0.9533, 0.9873, 0.636], ["O", 0.69, 0.4754, 0.8633], ["Si", 0.3224, 0.2842, 0.8002], ["Si", 0.5979, 0.9334, 0.7837], ["O", 0.6484, 0.4477, 0.8074], ["O", 0.7175, 0.7077, 0.8934], ["Si", 0.2281, 0.9569, 0.856], ["Si", 0.7344, 0.0075, 0.8413], ["O", 0.1427, 0.0371, 0.9167], ["O", 0.151, 0.5185, 0.6837], ["Si", 0.4548, 0.8193, 0.9395], ["O", 0.2509, 0.4979, 0.8349], ["O", 0.4809, 0.3894, 0.7289], ["Al", 0.1665, 0.9101, 0.7569], ["O", 0.0334, 0.5543, 0.9637], ["O", 0.6393, 0.5119, 0.6836], ["O", 0.0125, 0.3739, 0.8027], ["Si", 0.1375, 0.993, 0.9492], ["Si", 0.9965, 0.4882, 0.6941], ["O", 0.4017, 0.2436, 0.9197], ["O", 0.2158, 0.5768, 0.7694], ["O", 0.5326, 0.2211, 0.8361], ["O", 0.8789, 0.6831, 0.8096], ["O", 0.3571, 0.9928, 0.7479], ["Si", 0.5831, 0.3763, 0.7034], ["Si", 0.6686, 0.3781, 0.8363], ["Al", 0.4721, 0.1293, 0.7714], ["Si", 0.7036, 0.8448, 0.8982], ["O", 0.1148, 0.6467, 0.8309], ["Si", 0.1488, 0.5522, 0.8513], ["O", 0.8251, 0.6594, 0.6416], ["O", 0.691, 0.9323, 0.8097], ["O", 0.8838, 0.3315, 0.6855], ["Al", 0.3285, 0.4049, 0.7174], ["O", 0.8372, 0.9646, 0.9162], ["O", 0.8368, 0.2628, 0.7459], ["Al", 0.0533, 0.7519, 0.8168], ["O", 0.6072, 0.3069, 0.9598], ["O", 0.9924, 0.9857, 0.9624], ["Al", 0.5194, 0.5103, 0.7583], ["O", 0.6277, 0.4715, 0.9165], ["O", 0.625, 0.273, 0.7647], ["O", 0.6678, 0.9981, 0.7533], ["Al", 0.0659, 0.6197, 0.7565], ["Si", 0.5235, 0.3628, 0.9402], ["Si", 0.5075, 0.0672, 0.8318], ["O", 0.8591, 0.6555, 0.9594], ["O", 0.2676, 0.1056, 0.9662], ["Si", 0.0841, 0.0015, 0.6537], ["O", 0.0387, 0.6598, 0.9155], ["Si", 0.167, 0.5075, 0.6492], ["O", 0.8135, 0.1431, 0.6437], ["O", 0.3068, 0.6383, 0.6377], ["O", 0.4591, 0.4352, 0.9608], ["Si", 0.7709, 0.3618, 0.7484], ["O", 0.0854, 0.7327, 0.6341], ["O", 0.6683, 0.3869, 0.6381], ["O", 0.3583, 0.2895, 0.6332], ["O", 0.8758, 0.1539, 0.8368], ["O", 0.4753, 0.7736, 0.7777], ["O", 0.1603, 0.2485, 0.789], ["O", 0.1229, 0.8373, 0.9587], ["O", 0.6924, 0.6124, 0.7653], ["Si", 0.3152, 0.879, 0.7199], ["O", 0.1586, 0.1469, 0.6722], ["Si", 0.9801, 0.7154, 0.6587], ["O", 0.3644, 0.957, 0.6904], ["Si", 0.1929, 0.7317, 0.9005], ["O", 0.7306, 0.9076, 0.8658], ["O", 0.9554, 0.6007, 0.6824], ["Si", 0.6241, 0.5412, 0.8866], ["O", 0.7175, 0.8514, 0.964], ["O", 0.2945, 0.1043, 0.8717], ["O", 0.1122, 0.7671, 0.7802], ["O", 0.3519, 0.9513, 0.8377], ["O", 0.1963, 0.0077, 0.6304], ["Al", 0.1887, 0.4368, 0.7972], ["Si", 0.2661, 0.1754, 0.8994], ["O", 0.4886, 0.2278, 0.6876], ["Si", 0.9214, 0.3163, 0.8315], ["O", 0.395, 0.4426, 0.7859], ["Si", 0.7719, 0.5699, 0.7885], ["O", 0.1822, 0.2851, 0.7349], ["O", 0.5585, 0.5629, 0.6352], ["O", 0.5618, 0.8222, 0.9141], ["O", 0.012, 0.4038, 0.8589], ["O", 0.0096, 0.5072, 0.7283], ["O", 0.1704, 0.3587, 0.6402], ["O", 0.3238, 0.2988, 0.8332], ["O", 0.5273, 0.0327, 0.7961], ["O", 0.2223, 0.2848, 0.8878], ["Si", 0.4922, 0.0923, 0.6729], ["O", 0.6143, 0.0436, 0.8499], ["Si", 0.8174, 0.1129, 0.7378], ["Si", 0.3682, 0.6748, 0.7531], ["O", 0.6341, 0.107, 0.6856], ["O", 0.515, 0.9605, 0.9588], ["O", 0.7234, 0.3995, 0.7189], ["O", 0.4173, 0.5717, 0.7385]]}, "definitions": "The barrier for holes is the channel's valence edge less the insulator's, and that for electrons is the insulator's conduction edge less the channel's. By our own rule, the glass's valence edge passes over one filled level for every 20 anions, which in oxides usually puts it 0.2 to 0.7 eV under the highest, and with nitrogen can put it further. Its conduction edge passes over up to as many empty levels that are spread over fewer than ten atoms.", "run_times": ["r²SCAN and HSE06 on the channel's crystal (4 atoms): 11 s on 16 vCPUs (Intel Xeon).", "melt, quench and vibrations of the glass with PET-MAD, 6 runs (116 atoms): 2,184 to 2,346 s each on 4 vCPUs (AMD EPYC).", "r²SCAN relaxation of the glass in the DFT code, 6 runs (116 atoms): 107 to 225 s each on 16 vCPUs (AMD EPYC, Intel Xeon).", "levels of the glass in the DFT code, once with HSE06 and twice with dielectric-dependent PBE0, 6 runs (116 atoms): 189 to 423 s each on 16 vCPUs (AMD EPYC).", "melt and quench of the insulator on the channel with PET-MAD, 10 runs (293 atoms): 692 to 1,812 s each on 16 vCPUs (AMD EPYC, Intel Xeon).", "r²SCAN relaxation of the stack in the DFT code, 10 runs (383 atoms): 244 to 848 s each on 16 vCPUs (AMD EPYC, Intel Xeon)."]}